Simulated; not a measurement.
{"formula": "ScNi9Sb2", "space_group": "P4/mmm", "property": "electric field gradients and quadrupole couplings", "method": {"name": "r²SCAN", "program": "our DFT code", "known_error": "In our tests on 74 crystals, 83 quadrupole couplings of various elements lay typically 10% from the measured ones, and within 25% four times in five, though small ones can be far off."}, "notes": ["The gradients are for atoms at rest. Vzz is the tensor's principal value of largest size. A coupling is the size of eQVzz/h, for the isotope's tabulated quadrupole moment Q (Stone, IAEA, INDC(NDS)-0833, 2021). A site's number counts its element's sites in the structure's order.", "Spin–orbit coupling is left out, which can move the gradients at and beside Sb. In our tests it moved some heavy elements' by next to nothing, and Bi's in Bi₂Se₃ by over half.", "The gradient at Ni1, Ni2, Ni3 and Ni4 is less sure than the known error says. In our repeats of gradients over 0.3 × 10²¹ V/m² that passed our other checks, our DFT code's and VASP's sizes differed by over a quarter at 17 of 48 sites of Ni and 12 of 44 of Ir, against 4% of all others."], "caution": "Some of these results are doubtful; see the notes after them.", "structure": {"cell": {"a": 3.693, "c": 10.985}, "sites": [["Sc", "1a", 0, 0, 0], ["Ni", "1c", 0.5, 0.5, 0], ["Ni", "2e", 0, 0.5, 0.5], ["Ni", "2h", 0.5, 0.5, 0.3369], ["Ni", "4i", 0, 0.5, 0.1678], ["Sb", "2g", 0, 0, 0.3303]], "relaxed_in": "r²SCAN", "starting_structure": "a calculated one from the Alexandria database"}, "values": {"sites": {"Sc": {"Vzz_1e21_V_per_m2": 1.06, "asymmetry": 0.0, "isotope": "45Sc", "quadrupole_coupling_size_MHz": 5.66, "highest_NQR_line_MHz": 1.21}, "Ni1": {"Vzz_1e21_V_per_m2": -4.18, "asymmetry": 0.0, "isotope": "61Ni", "quadrupole_coupling_size_MHz": 16.4, "highest_NQR_line_MHz": 8.19}, "Ni2": {"Vzz_1e21_V_per_m2": -5.46, "asymmetry": 0.03, "isotope": "61Ni", "quadrupole_coupling_size_MHz": 21.4, "highest_NQR_line_MHz": 10.7}, "Ni3": {"Vzz_1e21_V_per_m2": -4.97, "asymmetry": 0.0, "isotope": "61Ni", "quadrupole_coupling_size_MHz": 19.5, "highest_NQR_line_MHz": 9.73}, "Ni4": {"Vzz_1e21_V_per_m2": -4.01, "asymmetry": 0.28, "isotope": "61Ni", "quadrupole_coupling_size_MHz": 15.7, "highest_NQR_line_MHz": 7.96}, "Sb": {"Vzz_1e21_V_per_m2": 1.42, "asymmetry": 0.0, "Vzz_axis": "along c", "isotope": "121Sb", "quadrupole_coupling_size_MHz": 18.7, "highest_NQR_line_MHz": 5.6}}}, "ground_state": {"method": "r²SCAN", "program": "our DFT code", "energy_above_hull_meV_per_atom": 92, "magnetic_order": "none"}, "notes_on_the_results": {"notes": ["By Löwdin's projections, Sb's p orbital along the axis of Vzz holds 1.19 electrons, and the two across it 1.21 each on average. These counts move charge from anions to cations, so they compare only between sites with like neighbours, and to about 0.03 electron. In our tests an imbalance of under 0.2 electron followed the gradient poorly.", "At Sc, Ni1, Ni2, Ni3 and Ni4, a coarser mesh of k-points may change the gradient by up to a quarter, or by 0.04 × 10²¹ V/m² where it is small."]}, "run_times": {"this_property": ["Our DFT code, r²SCAN single point with electric field gradients (12 atoms, 1,152 k-points): 25 s on 16 vCPUs (AMD EPYC).", "Our DFT code, r²SCAN single point with electric field gradients (12 atoms, 588 k-points): 24 s on 4 vCPUs (AMD EPYC).", "Our DFT code, r²SCAN single point (12 atoms, 588 k-points): 31 s on 4 vCPUs (AMD EPYC).", "Together these used 10 vCPU-minutes."]}}